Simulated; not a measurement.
{"formula": "Y2CoIr4Si3", "space_group": "P-4m2", "property": "plasma frequency and Fermi velocity", "method": {"name": "r²SCAN", "program": "The DFT code and BoltzTraP2 26.3.1", "known_error": "In our tests on 28 metals, its plasma frequencies missed the measured ones by 13% in the median and were mostly too high, most of all in the magnets Fe and FeSn, at 1.7 and 2.6 times the measured."}, "notes": ["BoltzTraP2 interpolated the bands from 135 irreducible k-points. The sums over the Fermi surface are at 300 K, without spin–orbit coupling. The plasma frequency is Drude's, unscreened. All electrons are taken to have one mean free path λ, which isn't calculated. Correlations that make electrons heavier are left out.", "These are the figures of the magnetic order that is given, and can change much with that order.", "The remaining notes are on the crystal's structure and ground state.", "r²SCAN puts the magnetic metals Cr, Fe and Co too low in energy beside many of their compounds, so one that has been made can seem unstable, most of all where that element is among its competing phases.", "r²SCAN can give a metal moments that are too large, or that the real one lacks, and can choose the wrong order."], "caution": "The crystal's structure or ground state is in some doubt; see the notes after the results.", "values": {"plasma_frequency_eV": 3.07, "rms_fermi_velocity_1e5_m_per_s": 3.62, "resistivity_times_mean_free_path_1e-16_ohm_m2": 20.6, "lowest_plasma_frequency_eV": 2.15, "highest_plasma_frequency_eV": 3.44, "resistivity_times_mean_free_path_along_best_axis_1e-16_ohm_m2": 16.8, "resistivity_times_mean_free_path_along_worst_axis_1e-16_ohm_m2": 37.6, "spin_polarisation_of_current_percent": 31}, "structure": {"cell": {"a": 4.088, "c": 9.892}, "sites": [["Y", "2g", 0, 0.5, 0.2478], ["Co", "1a", 0, 0, 0], ["Ir", "1c", 0.5, 0.5, 0.5], ["Ir", "1d", 0, 0, 0.5], ["Ir", "2g", 0, 0.5, 0.8681], ["Si", "1b", 0.5, 0.5, 0], ["Si", "2g", 0, 0.5, 0.6299]], "relaxed_in": "r²SCAN", "starting_structure": "a calculated one from the Alexandria database"}, "ground_state": {"method": "r²SCAN", "program": "dft", "energy_above_hull_meV_per_atom": 26, "magnetic_order": "ferromagnetic", "kind_of_order_is_decided_in_this_method": false}, "notes_on_the_results": {"notes": ["The plasma frequency is 3.44 eV in the ab plane and 2.15 along c, with a root mean square of 3.07.", "The resistivity times λ is 16.8 × 10⁻¹⁶ Ω m² in the ab plane and 37.6 along c, with a harmonic mean of 20.6.", "The mean plasma frequency is 2.48 eV for the majority spin and 1.81 eV for the minority spin, which add in squares. In these sums the two spins have 0.24 and 0.22 states per eV and atom, with root-mean-square velocities of 4.05 and 3.07 × 10⁵ m/s. With one relaxation time, the current's spin polarisation is 31%, in favour of the majority spin.", "The remaining notes are on the crystal's structure and ground state.", "The magnetic order is undecided, since the lowest states are too close to rank with confidence."]}, "run_times": {"this_property": ["r²SCAN single point with band energies, 3 runs (10 atoms, 576 k-points, spin-polarised): from 18 s (bands at 56 k-points) to 49 s (bands at 320 k-points) on 16 vCPUs (AMD EPYC), summing to 88 s.", "BoltzTraP2, band interpolation and Boltzmann transport, 2 runs (10 atoms, 14 bands): 4 s (56 irreducible k-points) and 6 s (135 irreducible k-points) on 4 vCPUs (AMD EPYC).", "Together these used 24 vCPU-minutes."]}}